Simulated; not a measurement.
{"formula": "Ca2Pt7GaAs3", "space_group": "I-4m2", "property": "Bader charges", "method": {"name": "r²SCAN, with Bader's analysis of the density", "program": "our DFT code", "known_error": "In our tests on over 100 crystals, our DFT code's and VASP's mean charges of an element differed by 0.01 e in the median, and by about 0.3 e at most, in perchlorates, where our DFT code's match a calculation with all the electrons."}, "notes": ["Sites are numbered by element in the order of the structure's list, and are given only where an element's atoms differ by 0.05 e or more.", "A Bader charge is not an oxidation state: in a salt it's usually smaller, and in an alloy it also counts how the atoms share the space.", "Our own script averages the atoms' charges, and gives any maximum of the density on a bond between two like atoms of a non-metal or metalloid to those atoms.", "Electrons between the atoms, as in an electride, count as an atom's unless the density has a maximum there.", "The values leave out spin–orbit coupling."], "structure": {"cell": {"a": 4.066, "c": 28.286}, "sites": [["Ca", "4e", 0, 0, 0.3356], ["Pt", "2a", 0, 0, 0], ["Pt", "4e", 0, 0, 0.2031], ["Pt", "4f", 0, 0.5, 0.0665], ["Pt", "4f", 0, 0.5, 0.5692], ["Ga", "2b", 0, 0, 0.5], ["As", "2c", 0, 0.5, 0.25], ["As", "4e", 0, 0, 0.1192]], "relaxed_in": "r²SCAN", "starting_structure": "a calculated one, made by putting other elements into a structure from the Materials Project or the Crystallography Open Database and relaxing it with the learned potential PET-OMat"}, "values": {"mean_charges_e": {"Ca": 1.46, "Pt": -0.54, "Ga": 0.98, "As": -0.04}, "charges_of_unlike_sites_e": {"Pt1": -0.37, "Pt2": -0.86, "Pt3": -0.42, "Pt4": -0.42, "As1": -0.15, "As2": 0.01}, "mean_basin_volumes_Å3": {"Ca": 12.9, "Pt": 20.6, "Ga": 11.0, "As": 17.5}}, "ground_state": {"method": "r²SCAN", "program": "our DFT code", "energy_above_hull_meV_per_atom": 31, "magnetic_order": "none"}, "run_times": {"this_property": ["Our DFT code, r²SCAN single point with Bader charges (13 atoms, 400 k-points): 52 s on 4 vCPUs (AMD EPYC)."]}}